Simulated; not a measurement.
{"formula": "C8H10BaN4O8", "space_group": "P-1", "property": "electric field gradients and quadrupole couplings", "method": {"name": "r²SCAN+rVV10", "program": "dft", "known_error": "In our tests on 74 crystals, 83 quadrupole couplings of various elements lay typically 10% from the measured ones, and within 25% four times in five, though small ones can be far off."}, "notes": ["The gradients are for atoms at rest. Vzz is the tensor's principal value of largest size. A coupling is the size of eQVzz/h, for the isotope's tabulated quadrupole moment Q (Stone, IAEA, INDC(NDS)-0833, 2021). A site's number counts its element's sites in the structure's order.", "Our tests had no ²H, and no ¹⁴N in a molecule. Where water or a CH₃, NH₃ or NH₄ group turns, a measured coupling is an average, and can be far smaller.", "The remaining notes are on the crystal's structure and ground state.", "The gap in r²SCAN+rVV10 is typically 20 to 30% too narrow, by our tests."], "caution": "Some of these results are doubtful; see the notes after them.", "structure": {"cell": {"a": 7.329, "b": 9.653, "c": 9.749, "alpha": 64.34, "beta": 71.92, "gamma": 81.04}, "sites": [["Ba", "2i", 0.2135, 0.385, 0.1118], ["C", "2i", 0.1069, 0.3017, 0.7932], ["C", "2i", 0.0971, 0.2745, 0.559], ["C", "2i", 0.149, 0.1189, 0.628], ["C", "2i", 0.187, 0.0568, 0.7746], ["C", "2i", 0.3056, 0.9397, 0.2011], ["C", "2i", 0.3398, 0.8783, 0.35], ["C", "2i", 0.3952, 0.7248, 0.4195], ["C", "2i", 0.3923, 0.6902, 0.1883], ["O", "2i", 0.0828, 0.3822, 0.8687], ["O", "2i", 0.0649, 0.3451, 0.4252], ["O", "2i", 0.1648, 0.663, 0.8315], ["O", "2i", 0.2417, 0.9191, 0.8466], ["O", "2i", 0.2546, 0.0765, 0.1273], ["O", "2i", 0.4273, 0.6577, 0.5547], ["O", "2i", 0.4356, 0.2052, 0.2996], ["O", "2i", 0.4221, 0.6077, 0.1132], ["N", "2i", 0.0784, 0.3595, 0.6475], ["N", "2i", 0.1638, 0.1523, 0.8519], ["N", "2i", 0.3309, 0.8386, 0.1279], ["N", "2i", 0.4201, 0.636, 0.334], ["H", "2i", 0.0327, 0.4741, 0.6066], ["H", "2i", 0.1933, 0.1116, 0.9608], ["H", "2i", 0.1876, 0.7601, 0.8328], ["H", "2i", 0.1615, 0.0476, 0.5656], ["H", "2i", 0.2475, 0.6612, 0.732], ["H", "2i", 0.3255, 0.9522, 0.4099], ["H", "2i", 0.3039, 0.8765, 0.0188], ["H", "2i", 0.4535, 0.8483, 0.7439], ["H", "2i", 0.4722, 0.5236, 0.38], ["H", "2i", 0.477, 0.2419, 0.3639]], "relaxed_in": "r²SCAN+rVV10", "starting_structure": "a measured one from the Crystallography Open Database"}, "values": {"sites": {"Ba": {"Vzz_1e21_V_per_m2": -9.65, "asymmetry": 0.3, "isotope": "137Ba", "quadrupole_coupling_size_MHz": 55.1, "highest_NQR_line_MHz": 27.9}, "C1": {"Vzz_1e21_V_per_m2": 2.48, "asymmetry": 0.32}, "C2": {"Vzz_1e21_V_per_m2": -3.1, "asymmetry": 0.78}, "C3": {"Vzz_1e21_V_per_m2": -0.44, "asymmetry": 0.85}, "C4": {"Vzz_1e21_V_per_m2": -3.06, "asymmetry": 0.76}, "C5": {"Vzz_1e21_V_per_m2": -3.16, "asymmetry": 0.74}, "C6": {"Vzz_1e21_V_per_m2": 0.42, "asymmetry": 0.34}, "C7": {"Vzz_1e21_V_per_m2": -3.13, "asymmetry": 0.72}, "C8": {"Vzz_1e21_V_per_m2": 2.49, "asymmetry": 0.23}, "O1": {"Vzz_1e21_V_per_m2": -12.4, "asymmetry": 0.86, "isotope": "17O", "quadrupole_coupling_size_MHz": 7.7, "highest_NQR_line_MHz": 2.08}, "O2": {"Vzz_1e21_V_per_m2": -12.0, "asymmetry": 0.96, "isotope": "17O", "quadrupole_coupling_size_MHz": 7.44, "highest_NQR_line_MHz": 1.98}, "O3": {"Vzz_1e21_V_per_m2": -12.3, "asymmetry": 0.94, "isotope": "17O", "quadrupole_coupling_size_MHz": 7.61, "highest_NQR_line_MHz": 2.03}, "O4": {"Vzz_1e21_V_per_m2": 12.2, "asymmetry": 0.83, "isotope": "17O", "quadrupole_coupling_size_MHz": 7.57, "highest_NQR_line_MHz": 2.06}, "O5": {"Vzz_1e21_V_per_m2": -12.0, "asymmetry": 0.99, "isotope": "17O", "quadrupole_coupling_size_MHz": 7.4, "highest_NQR_line_MHz": 1.96}, "O6": {"Vzz_1e21_V_per_m2": 12.2, "asymmetry": 0.89, "isotope": "17O", "quadrupole_coupling_size_MHz": 7.54, "highest_NQR_line_MHz": 2.03}, "O7": {"Vzz_1e21_V_per_m2": -13.7, "asymmetry": 0.83, "isotope": "17O", "quadrupole_coupling_size_MHz": 8.51, "highest_NQR_line_MHz": 2.31}, "O8": {"Vzz_1e21_V_per_m2": -13.2, "asymmetry": 0.86, "isotope": "17O", "quadrupole_coupling_size_MHz": 8.15, "highest_NQR_line_MHz": 2.21}, "N1": {"Vzz_1e21_V_per_m2": -5.87, "asymmetry": 0.51, "Vzz_axis": "at 88° to the line to its nearest atom, an H", "isotope": "14N", "quadrupole_coupling_size_MHz": 2.9, "highest_NQR_line_MHz": 2.54}, "N2": {"Vzz_1e21_V_per_m2": -5.81, "asymmetry": 0.53, "Vzz_axis": "at 90° to the line to its nearest atom, an H", "isotope": "14N", "quadrupole_coupling_size_MHz": 2.87, "highest_NQR_line_MHz": 2.53}, "N3": {"Vzz_1e21_V_per_m2": -5.91, "asymmetry": 0.52, "Vzz_axis": "at 89° to the line to its nearest atom, an H", "isotope": "14N", "quadrupole_coupling_size_MHz": 2.92, "highest_NQR_line_MHz": 2.57}, "N4": {"Vzz_1e21_V_per_m2": -5.75, "asymmetry": 0.55, "Vzz_axis": "at 88° to the line to its nearest atom, an H", "isotope": "14N", "quadrupole_coupling_size_MHz": 2.84, "highest_NQR_line_MHz": 2.52}, "H1": {"Vzz_1e21_V_per_m2": 2.41, "asymmetry": 0.25, "isotope": "2H", "quadrupole_coupling_size_MHz": 0.167, "highest_NQR_line_MHz": 0.135}, "H2": {"Vzz_1e21_V_per_m2": 2.35, "asymmetry": 0.25, "isotope": "2H", "quadrupole_coupling_size_MHz": 0.162, "highest_NQR_line_MHz": 0.132}, "H3": {"Vzz_1e21_V_per_m2": 3.27, "asymmetry": 0.12, "isotope": "2H", "quadrupole_coupling_size_MHz": 0.226, "highest_NQR_line_MHz": 0.177}, "H4": {"Vzz_1e21_V_per_m2": 3.05, "asymmetry": 0.11, "isotope": "2H", "quadrupole_coupling_size_MHz": 0.21, "highest_NQR_line_MHz": 0.164}, "H5": {"Vzz_1e21_V_per_m2": 3.57, "asymmetry": 0.11, "isotope": "2H", "quadrupole_coupling_size_MHz": 0.247, "highest_NQR_line_MHz": 0.192}, "H6": {"Vzz_1e21_V_per_m2": 2.98, "asymmetry": 0.1, "isotope": "2H", "quadrupole_coupling_size_MHz": 0.206, "highest_NQR_line_MHz": 0.159}, "H7": {"Vzz_1e21_V_per_m2": 2.48, "asymmetry": 0.24, "isotope": "2H", "quadrupole_coupling_size_MHz": 0.171, "highest_NQR_line_MHz": 0.138}, "H8": {"Vzz_1e21_V_per_m2": 3.59, "asymmetry": 0.12, "isotope": "2H", "quadrupole_coupling_size_MHz": 0.248, "highest_NQR_line_MHz": 0.194}, "H9": {"Vzz_1e21_V_per_m2": 2.42, "asymmetry": 0.23, "isotope": "2H", "quadrupole_coupling_size_MHz": 0.167, "highest_NQR_line_MHz": 0.135}, "H10": {"Vzz_1e21_V_per_m2": 3.56, "asymmetry": 0.13, "isotope": "2H", "quadrupole_coupling_size_MHz": 0.246, "highest_NQR_line_MHz": 0.193}}}, "ground_state": {"method": "r²SCAN+rVV10", "program": "dft", "energy_above_hull_meV_per_atom": 69, "magnetic_order": "none"}, "notes_on_the_results": {"notes": ["By Löwdin's projections, N1's p orbital along the axis of Vzz holds 1.56 electrons, and the two across it 1.25 each on average; N2's p orbital along the axis of Vzz holds 1.56 electrons, and the two across it 1.25 each on average; N3's p orbital along the axis of Vzz holds 1.56 electrons, and the two across it 1.25 each on average. These counts move charge from anions to cations, so they compare only between sites with like neighbours, and to about 0.03 electron. In our tests such counts followed large changes of a gradient, but not always those of about 10%.", "Where the asymmetry is near 1, Vzz's sign and axis say little."]}, "run_times": {"this_property": ["r²SCAN+rVV10 single point with electric field gradients (62 atoms, 80 k-points): 35 s on 16 vCPUs (AMD EPYC).", "r²SCAN+rVV10 single point (62 atoms, 80 k-points): 52 s on 16 vCPUs (AMD EPYC).", "Together these used 23 vCPU-minutes."]}}